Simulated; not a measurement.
{"formula": "Zn2GaAl6", "space_group": "C2/m", "property": "plasma frequency and Fermi velocity", "method": {"name": "r²SCAN", "program": "The DFT code and BoltzTraP2 26.3.1", "known_error": "In our tests on 28 metals, its plasma frequencies missed the measured ones by 13% in the median and were mostly too high, most of all in the magnets Fe and FeSn, at 1.7 and 2.6 times the measured."}, "notes": ["The sums over the Fermi surface are at 300 K, without spin–orbit coupling. The plasma frequency is Drude's, unscreened. All electrons are taken to have one mean free path λ, which isn't calculated. Correlations that make electrons heavier are left out."], "caution": "Some of these results are doubtful; see the notes after them.", "structure": {"cell": {"a": 12.701, "b": 2.847, "c": 9.433, "beta": 120.15}, "sites": [["Zn", "4i", 0.3409, 0, 0.7085], ["Ga", "2a", 0, 0, 0], ["Al", "4i", 0.0433, 0, 0.7414], ["Al", "4i", 0.2344, 0, 0.109], ["Al", "4i", 0.3746, 0, 0.4508]], "relaxed_in": "r²SCAN", "starting_structure": "a calculated one from the Alexandria database"}, "values": {"plasma_frequency_eV": 9.09, "rms_fermi_velocity_1e5_m_per_s": 11.9, "resistivity_times_mean_free_path_1e-16_ohm_m2": 7.55, "lowest_plasma_frequency_eV": 8.63, "highest_plasma_frequency_eV": 9.59, "resistivity_times_mean_free_path_along_best_axis_1e-16_ohm_m2": 6.96, "resistivity_times_mean_free_path_along_worst_axis_1e-16_ohm_m2": 8.19}, "ground_state": {"method": "r²SCAN", "program": "dft", "energy_above_hull_meV_per_atom": 105, "magnetic_order": "none"}, "notes_on_the_results": {"notes": ["The plasma frequency is 9.59 eV at 6° from the normal to the ab plane, 9.02 along b and 8.63 at 6° from a, with a root mean square of 9.09. On their own k-mesh, these sums have 0.37 states per eV and atom at the Fermi level.", "The resistivity times λ is 6.96 × 10⁻¹⁶ Ω m² at 5° from the normal to the ab plane, 7.58 along b and 8.19 at 5° from a, with a harmonic mean of 7.55.", "These figures aren't quite converged: between the two densest k-meshes that were used, the lowest, the middle and the highest plasma frequency differ by 0.27, 0.23 and 0.35 eV, and their root mean square by 3%.", "A check of the slopes at some points suggests that the interpolation makes the plasma frequency about 3% too low."]}, "run_times": {"this_property": ["r²SCAN single point with band energies, 13 runs (9 atoms, 300 k-points): from 5 s (bands at 320 k-points) to 20 s (bands at 2,086 k-points) on 16 vCPUs, summing to 2.6 min.", "BoltzTraP2, band interpolation and Boltzmann transport, 4 runs (9 atoms): from 14 s (7 bands, 143 irreducible k-points) to 58 s (8 bands, 2,886 irreducible k-points) on 4 vCPUs (Intel Xeon), summing to 1.8 min.", "BoltzTraP2, band interpolation and Boltzmann transport (9 atoms, 8 bands, 8,341 irreducible k-points): 3.3 min on 32 vCPUs (Intel Xeon).", "Together these used 2.6 vCPU-hours."]}}